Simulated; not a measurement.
{"formula": "CrTiF5", "space_group": "C2/m", "property": "refractive index and optical absorption", "method": {"name": "r²SCAN+U by independent particles, moved to HSE06's gap, without excitons, local fields, phonons or spin–orbit coupling", "program": "dft", "known_error": "We have no test on magnets, and in our tests on 54 other crystals with direct gaps over 1.2 eV, it missed the refractive index measured below the gap by 3% on average."}, "notes": ["In a magnet one shift for all transitions is crude, and those within an ion's own shell, which colour many such crystals, are missing.", "The onsets share the error of HSE06's gap. In our tests on 44 magnetic insulators of 3d metals, HSE06 missed the measured gap, mostly an edge of absorption, by 0.7 eV on average, and was usually too wide.", "The remaining notes are on the crystal's structure and ground state.", "In our tests on five chlorides and bromides, the gap in r²SCAN with a U was up to 1.5 eV too narrow. We have tested no fluoride, whose gap may be several eV too narrow.", "r²SCAN+U can choose the wrong magnetic order, or give one to a crystal that really has none.", "With a U, an order of the d orbitals can distort a crystal far more than it really does."], "caution": "The crystal's structure or ground state is in some doubt; see the notes after the results.", "structure": {"cell": {"a": 7.239, "b": 7.772, "c": 3.964, "beta": 114.96}, "sites": [["Cr", "2a", 0, 0, 0], ["Ti", "2b", 0, 0.5, 0], ["F", "2d", 0, 0.5, 0.5], ["F", "4g", 0, 0.2527, 0], ["F", "4i", 0.1942, 0, 0.768]], "relaxed_in": "r²SCAN+U (U = 1 eV on Cr and 1.4 eV on Ti)", "starting_structure": "a calculated one from the Alexandria database"}, "values": {"refractive_index_at_long_wavelengths": 1.53, "electronic_permittivity": 2.34, "refractive_index_at_589_nm": 1.55, "refractive_index_at_589_nm_by_polarisation": {"nearly perpendicular to the ab plane": 1.5, "at 7° from a": 1.57, "along b": 1.59}, "birefringence_at_long_wavelengths": 0.067, "birefringence_at_589_nm": 0.081, "abbe_number": 27, "onset_of_direct_absorption_at_1_per_μm_eV": 3.55, "onset_above_band_gap_eV": 0.21, "onset_of_direct_absorption_at_10_per_μm_eV": 4.38, "direct_absorption_at_589_nm_per_μm": 0, "efficiency_of_an_ideal_solar_cell_0.5_μm_thick_by_direct_absorption_percent": 1.0}, "ground_state": {"method": "r²SCAN+U", "program": "dft", "energy_above_hull_meV_per_atom": 17, "magnetic_order": "antiferromagnetic"}, "notes_on_the_results": {"notes": ["Every transition is moved up by 1.28 eV, which makes the least direct gap 3.36 eV, as in HSE06. That is also its band gap, to within 0.02 eV.", "The transition across r²SCAN+U's least direct gap is forbidden or nearly so: its Kane energy 2|p|²/m is under 0.01 eV. No transition at that point up to 3.0 eV higher has a mean Kane energy of 1 eV.", "Some polarisation reaches 1 per μm at 3.53 eV, and at 5.14 eV all of them do, a spread of 1.60 eV. The first polarisation lies along a and the last along b, 90° apart. In between, the strongest absorption falls back to 0.43 per μm, at 4.21 eV.", "Up to 10 eV, the mean ε₂, smoothed by 0.1 eV, has 5 peaks, of which the lowest in energy and the most prominent are 0.35 at 4.0 eV, 1.1 at 4.4 eV, 0.44 at 5.4 eV and 1.7 at 8.6 eV.", "The remaining notes are on the crystal's structure and ground state.", "The crystal's relaxation began in space group Immm with 7 atoms in the primitive cell, and didn't keep that symmetry.", "The lowest calculated mixture of competing phases rests on the fitted energy of Cr, with which that metal's compounds are usually off by 0.1 eV for each of its atoms, and seldom by over 0.3. Alloys and other metal-rich compounds of Cr are left out in r²SCAN+U, and one of them might lower the mixture."]}, "run_times": {"this_property": ["HSE06 single point with band energies (14 atoms, 45 k-points, bands at 6 k-points, spin-polarised): 33 s on 16 vCPUs (AMD EPYC).", "r²SCAN+U single point with independent-particle optics (14 atoms, 250 k-points, 125 bands, k·p interpolation between the k-points, spin-polarised): 60 s on 16 vCPUs (AMD EPYC).", "r²SCAN+U single point with independent-particle optics (14 atoms, 250 k-points, 1 k-point for the optics, 41 empty bands, spin-polarised): 25 s on 16 vCPUs (AMD EPYC).", "Together these used 31 vCPU-minutes."]}}